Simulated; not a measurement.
{"material": "amorphous Co₅₁B₂₅Cr₁₆Al₈", "nominal_atomic_percent": {"Al": 8.0, "B": 25.0, "Co": 51.0, "Cr": 16.0}, "how_its_cells_were_made": "The learned potential PET-OMat-S 1.0 cooled 4 melts of about 100 atoms (starting temperature 2600 to 3000 K) at 72 to 82 K/ps, with its pressure corrected to DFT's, to 45% of their starting temperature, and then to 300 K in a few ps. VASP, in r²SCAN at one k-point, with collinear spin from a ferromagnetic start, then relaxed each glass's atoms and volume at 0 K. So fast a quench leaves more disorder than a real glass has, and the composition may really crystallise or unmix.", "cell": "Number 4 of 4. One cell's values scatter about the glass's.", "atoms_in_the_cell": {"Al": 8, "B": 25, "Co": 51, "Cr": 16}, "structure": {"method": "A learned potential's quench, relaxed in r²SCAN by VASP.", "cubic_cell_side_angstrom": 10.007, "positions_angstrom": {"Al": [[5.29, 9.42, 5.55], [9.03, 6.85, 0.83], [7.52, 9.44, 7.5], [9.05, 4.11, 4.61], [2.87, 5.46, 9.53], [9.78, 4.24, 0.59], [3.66, 8.35, 7.19], [7.87, 4.34, 2.21]], "B": [[2.78, 7.58, 1.02], [0.27, 7.19, 2.7], [4.34, 4.12, 2.42], [0.56, 2.3, 9.59], [6.43, 6.87, 5.2], [5.76, 1.9, 4.4], [1.96, 5.1, 7.52], [8.29, 3.73, 6.7], [5.26, 2.36, 8.69], [4.64, 7.02, 3.11], [4.13, 0.4, 2.32], [9.49, 0.13, 0.74], [3.83, 5.43, 3.77], [7.87, 9.5, 3.84], [5.82, 4.69, 1.35], [1.56, 1.8, 3.35], [3.23, 2.97, 6.0], [7.07, 6.07, 8.05], [5.06, 9.4, 9.76], [9.93, 1.96, 4.27], [0.74, 0.95, 7.16], [8.56, 5.06, 7.86], [9.08, 0.35, 4.84], [7.0, 1.35, 1.56], [3.37, 9.61, 8.87]], "Co": [[3.79, 6.09, 7.52], [5.23, 0.31, 8.08], [2.0, 3.5, 0.49], [2.38, 8.78, 5.19], [3.27, 2.2, 2.12], [0.15, 4.76, 6.61], [5.32, 8.53, 1.5], [0.14, 2.98, 2.6], [0.08, 8.64, 4.02], [3.11, 9.55, 0.83], [6.02, 7.39, 7.1], [4.12, 7.69, 9.52], [0.06, 6.61, 5.05], [7.71, 5.66, 6.05], [7.94, 8.22, 5.49], [4.48, 3.57, 0.37], [5.12, 1.18, 0.72], [9.21, 0.97, 8.58], [1.1, 0.7, 5.17], [1.39, 6.19, 1.21], [0.2, 5.25, 2.91], [5.08, 2.16, 6.42], [7.93, 9.0, 1.79], [1.71, 6.95, 6.6], [9.27, 8.76, 9.37], [4.35, 7.03, 5.14], [0.46, 5.57, 8.83], [5.85, 2.85, 2.48], [4.36, 3.49, 4.33], [7.17, 1.84, 7.66], [2.1, 9.88, 2.99], [9.24, 2.03, 6.19], [7.17, 0.31, 9.82], [1.28, 1.26, 1.14], [1.48, 3.19, 4.84], [9.75, 0.52, 2.77], [0.82, 8.66, 1.37], [2.76, 4.96, 5.6], [8.99, 3.26, 8.56], [7.76, 5.23, 9.7], [6.01, 0.39, 3.09], [7.17, 0.76, 5.45], [2.35, 4.33, 2.84], [4.03, 5.96, 1.6], [6.6, 6.55, 1.62], [6.3, 8.06, 3.65], [4.03, 8.87, 3.54], [3.75, 3.7, 7.88], [6.9, 3.29, 5.27], [8.86, 1.94, 0.87], [1.35, 0.18, 8.98]], "Cr": [[6.87, 2.97, 0.1], [8.92, 7.17, 7.67], [6.01, 5.3, 3.69], [5.19, 4.94, 6.04], [7.92, 1.88, 3.46], [2.32, 6.97, 3.39], [6.89, 7.85, 9.49], [3.54, 1.23, 4.51], [2.95, 0.9, 6.96], [5.39, 5.69, 9.41], [0.1, 8.99, 6.71], [1.61, 7.78, 8.95], [8.26, 6.8, 3.47], [6.41, 4.03, 7.76], [1.42, 2.93, 7.63], [3.2, 1.71, 9.35]]}}, "density": {"method": "The volume that VASP's r²SCAN gave after the learned potential's quench.", "known_error": "Against 31 measured amorphous metals it was 3% high on average, and its root-mean-square error in a change was 9%.", "g_per_cm3": 7.17}}